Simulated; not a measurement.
{"formula": "Pb6In10S21", "space_group": "C2/m", "property": "relaxed structure and formation energy", "method": {"name": "r²SCAN", "program": "dft", "known_error": "On compounds other than oxides and halides in our tests, it missed measured formation enthalpies by 0.06 eV per atom and volumes by 1.6% on average. Its competing phases and elements may have used any of our builds. Put on one zero, their energies agreed within 0.13 meV per atom in nine of ten, but about one magnetic run in fifty ended in another state."}, "notes": ["A learned potential took the relaxation's first steps, and DFT finished it. No distortion of lower symmetry was looked for, except any that an order of spins or orbitals brings, so the crystal may be unstable against one.", "The values with spin–orbit coupling rest on a further run, with no atom moved. All the others leave it out. In our tests on four compounds of Pb, formation energies lay 0.12 eV per atom below measured enthalpies on average without the coupling, and 0.03 below with it.", "The hull is built from a list of measured and predicted phases of these elements, in the same method. Most of those were relaxed by a learned potential and then loosely by DFT, which in a few left the potential's cell as it was.", "Without spin–orbit coupling, which lowers free atoms of Tl, Pb, Bi and Po, the cohesive energy is too high.", "A label such as Pb1 counts that element's sites, in the structure's order.", "The formation energy is relative to fcc Pb, tetragonal In and orthorhombic S₈."], "caution": "Some of these results are doubtful; see the notes after them.", "structure": {"cell": {"a": 27.788, "b": 3.878, "c": 15.84, "beta": 95.57}, "sites": [["Pb", "4i", 0.0491, 0, 0.4283], ["Pb", "4i", 0.0753, 0, 0.7053], ["Pb", "4i", 0.1361, 0, 0.2407], ["In", "4i", 0.1, 0, 0.9809], ["In", "4i", 0.2151, 0, 0.6913], ["In", "4i", 0.2639, 0, 0.108], ["In", "4i", 0.3122, 0, 0.5161], ["In", "4i", 0.4866, 0, 0.8721], ["S", "2a", 0, 0, 0], ["S", "4i", 0.0263, 0, 0.2351], ["S", "4i", 0.1509, 0, 0.5637], ["S", "4i", 0.1955, 0, 0.9751], ["S", "4i", 0.2361, 0, 0.4021], ["S", "4i", 0.2811, 0, 0.8128], ["S", "4i", 0.3271, 0, 0.2398], ["S", "4i", 0.3817, 0, 0.6336], ["S", "4i", 0.3981, 0, 0.905], ["S", "4i", 0.4215, 0, 0.126], ["S", "4i", 0.4657, 0, 0.4052]], "relaxed_in": "r²SCAN", "before_relaxation": {"source": "a measured one from the Crystallography Open Database", "space_group": "C2/m", "cell": {"a": 27.629, "b": 3.863, "c": 15.705, "beta": 95.9}, "sites": [["Pb", "4i", 0.05, 0, 0.4321], ["Pb", "4i", 0.075, 0, 0.7078], ["Pb", "4i", 0.1376, 0, 0.2425], ["In", "4i", 0.1, 0, 0.982], ["In", "4i", 0.2147, 0, 0.6926], ["In", "4i", 0.2643, 0, 0.1073], ["In", "4i", 0.3124, 0, 0.5156], ["In", "4i", 0.4863, 0, 0.8704], ["S", "2a", 0, 0, 0], ["S", "4i", 0.0264, 0, 0.2361], ["S", "4i", 0.1505, 0, 0.5643], ["S", "4i", 0.195, 0, 0.9752], ["S", "4i", 0.2353, 0, 0.4004], ["S", "4i", 0.281, 0, 0.814], ["S", "4i", 0.3277, 0, 0.2395], ["S", "4i", 0.3824, 0, 0.6333], ["S", "4i", 0.3976, 0, 0.9031], ["S", "4i", 0.4213, 0, 0.1261], ["S", "4i", 0.4645, 0, 0.4063]]}}, "values": {"formation_energy_eV_per_atom": -0.74, "energy_above_hull_meV_per_atom": 2, "cohesive_energy_eV_per_atom": 3.52, "band_gap_eV": 1.35, "gap_is_direct": false, "least_direct_gap_eV": 1.46, "density_g_per_cm3": 5.99, "volume_Å3_per_atom": 22.96, "magnetic_order": "none", "formation_energy_with_spin_orbit_eV_per_atom": -0.699, "band_gap_with_spin_orbit_eV": 1.3, "least_direct_gap_with_spin_orbit_eV": 1.36, "dimensions_of_bonding": 3, "is_polar": false, "nearest_neighbours_Å": {"In–S": 2.53, "Pb–S": 2.78}, "neighbours": {"Pb1 and Pb2": "8 S at 2.78 to 3.38 Å", "Pb3": "7 S at 2.86 to 3.19 Å [1 more S at 3.59 Å]", "In1, In2, In3, In4 and In5": "6 S at 2.53 to 2.86 Å", "S1": "6 In (4 at 2.80 and 2 at 2.83 Å)", "S2": "2 In at 2.58 Å (97° apart) and 3 Pb (1 at 3.04 and 2 at 3.06 Å)", "S3, S7 and S10": "3 In at 2.55 to 2.61 Å and 2 Pb at 3.22 to 3.38 Å", "S4": "4 In (3 at 2.66 and 1 at 2.70 Å)", "S5": "5 In (1 at 2.64, 2 at 2.75 and 2 at 2.86 Å)", "S6 and S9": "3 In at 2.53 to 2.68 Å and 2 Pb at 3.09 to 3.19 Å", "S8": "1 In at 2.55 Å and 4 Pb (2 at 2.86 and 2 at 2.96 Å)", "S11": "6 Pb (2 at 2.78, 2 at 3.02 and 2 at 3.33 Å)"}, "shortest_distances_of_other_pairs_Å": {"Pb–Pb": 3.72, "In–In": 3.72, "Pb–In": 3.91}, "lowest_mixture_of_other_formulas": [{"formula": "PbIn2S4", "space_group": "Pnma", "share_of_atoms": 0.946, "formation_energy_eV_per_atom": -0.747, "structure_is_from": "the Materials Project"}, {"formula": "PbS", "space_group": "Fm-3m", "share_of_atoms": 0.054, "formation_energy_eV_per_atom": -0.666, "structure_is_from": "the Materials Project"}], "energy_above_that_mixture_meV_per_atom": 2}, "measured": ["Measured at an unlisted temperature: a = 27.629 Å, b = 3.863 Å, c = 15.705 Å and β = 95.90° (Krämer and Berroth, Materials Research Bulletin 15, 299, 1980; COD 1540325). The relaxed volume is 1.9% larger. In the measured cell, the relaxed fractional coordinates put every atom within 0.07 Å of its measured place.", "Measured: volume 22.53 Å³/atom (diffraction).", "Measured: volume 22.65 Å³/atom (diffraction)."], "notes_on_the_results": {"notes": ["Through its 8 S, Pb1 shares faces with 6 Pb, edges with 2 Pb and 2 In, and corners with 6 Pb and 3 In. Through its 8 S, Pb2 shares faces with 4 Pb and 1 In, edges with 3 In, and corners with 5 Pb and 8 In. Through its 7 S, Pb3 shares faces with 3 Pb, edges with 4 In, and corners with 3 Pb and 8 In. Through its 6 S, each In shares a face with 0 to 1 Pb, edges with 0 to 4 Pb and 6 to 7 In, and corners with 2 to 5 Pb and 2 to 4 In (In–S–In 119 to 180°).", "No other structure of this formula was found to lie lower.", "The relaxed crystal is itself among the listed phases, one from the Materials Project, and the Materials Project or the COD lists a sample in its space group.", "No moments survive from a start with parallel spins.", "The band gap is indirect, from the zone-boundary point k = (1, 0, 0) to the zone-boundary point k = (0, 0, 0.5). At their nearest, the two edges' k-points lie 0.29 Å⁻¹ apart. The least direct gap lies at Γ. Here k is in the reciprocal axes of the conventional cell.", "Spin–orbit coupling narrows the gap in r²SCAN little, if at all. In our tests on such compounds of Pb, Bi or Po, that gap was typically 20 to 30% narrower than HSE06's, which may itself be too wide."]}, "run_times": {"relaxation_and_ground_state": ["The learned potential PET-MAD, first guess at the structure, which DFT may not use (37 atoms): 12 s on 4 vCPUs (Intel Xeon).", "r²SCAN single point (37 atoms, 20 k-points, spin-polarised): 17 s on 16 vCPUs (AMD EPYC).", "r²SCAN single point (37 atoms, 10 k-points): 34 s on 4 vCPUs (Intel Xeon).", "r²SCAN relaxation, 2 runs (37 atoms): 13 s (60 k-points, 2 steps) and 19 s (20 k-points, 8 steps) on 16 vCPUs (AMD EPYC).", "r²SCAN single point with band energies, 2 runs (37 atoms, 20 k-points): 20 s (bands at 47 k-points) and 24 s (bands at 35 k-points) on 16 vCPUs (AMD EPYC).", "r²SCAN+SOC single point with band energies (37 atoms, 10 k-points, bands at 9 k-points): 24 s on 16 vCPUs (AMD EPYC).", "Together these used 34 vCPU-minutes."]}}